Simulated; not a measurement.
{"material": "amorphous SiO₂/largely crystalline HfO₂ with an oxide layer of 50% Ti and 50% U", "family": "dipole layers between amorphous silica and largely crystalline hafnia", "design": {"dopant": "U", "codopant": "Ti", "share": 50}, "added_cations_1e14_per_cm2": {"Ti": 3.63, "U": 3.63}, "method": "Learned potentials made this structure. NEP89 quenched the two films, and PET-MAD relaxed them, and then, with every mass set to 25 u, melted the middle of the stack at 5000 K, held it at 3200 K for 4.5 ps, cooled it to 1400 K in 9 ps and then to 100 K, and relaxed it. r²SCAN at 500 eV (PAW, Γ point, dipole correction) then relaxed it for up to 12 steps, towards 0.12 eV/Å. Atoms tagged 0 stayed where the potentials put them, and those tagged 2 moved as one body. The undoped stacks' and crystalline oxides' values were calculated beforehand in the DFT code, with the same PAW files. A threshold shift is the vacuum step of a blank, which is the same stack with a layer of HfO₂, less this stack's.", "check_against_measurements": "This method missed its check: for six elements, differences between mean shifts were 0.32 V off, where 0.25 was allowed and predicting no change gives 0.44. That supports a large change's direction, and not its size. The other quantities are unchecked. Measured with Ti alone, in other stacks: about +0.25 V for 1 nm of its oxide (Maeng et al., Applied Physics Letters 96, 082905, 2010). No measured shift was compared for U.", "limits": "There is no silicon channel, gate metal or fixed charge, and the layer was put at the interface by hand. The potentials have no explicit long-range electrostatics. PET-MAD's energies favour large dipoles more than r²SCAN's do, so it probably exaggerates differences between layers. The slab's free faces can set its gap. The melt's height is fixed by an assumed volume for each oxide, which the added thickness mostly repeats.", "note": "This is one small glass. Its step scatters from glass to glass by 0.6 to 1.2 V, depending on the layer, so only the mean of many is a prediction. A state's shares are as the DFT code divides it among the atoms, and another division would give other shares.", "zero_of_the_shifts": "The blank only adds HfO₂ to HfO₂, which should shift nothing, yet its vacuum step lies 0.26 ± 0.05 V from that of the stack with no layer, for an unknown cause. So the zero of these shifts is unsure by about that much, and those from the blank were mostly more negative than the measured ones. This layer's mean shift is negative from the blank and positive from the stack with no layer, so the calculation doesn't show which way it moves a threshold.", "threshold_shift_of_all_cells_V": {"mean": -0.193, "standard_error": 0.068, "cells": 116, "mean_from_the_stack_with_no_layer": 0.072}, "r2SCAN": {"vacuum_step_hafnia_less_silica_eV": -2.187, "slab_gap_eV": 2.092, "highest_filled_state_shares": {"O": 0.84, "Si": 0.0, "Hf": 0.01, "Ti": 0.01, "U": 0.14}, "lowest_empty_state_shares": {"O": 0.1, "Si": 0.0, "Hf": 0.0, "Ti": 0.01, "U": 0.89}, "threshold_shift_V": 0.616, "largest_force_left_eV_per_angstrom": 0.475, "dopants": {"Ti": {"effective_coordination_number": 4.84, "oxygen_bond_angstrom": 1.896, "share_of_its_oxygens_on_Si": 0.28, "share_of_its_oxygens_on_Hf": 0.28}, "U": {"effective_coordination_number": 4.1, "oxygen_bond_angstrom": 1.985, "share_of_its_oxygens_on_Si": 0.21, "share_of_its_oxygens_on_Hf": 0.26}}, "Si_O_Si_bridges": 42, "oxygens_on_one_Si": 12, "O_O_bonds": 0}, "structure_from_the_learned_potentials": {"cell_angstrom": [10.5, 10.5, 30.0], "elements": "O Si Si O O Si Si O O Si O O O O O O Si Si O O O O O Si O O O O O Si O O Si Si Si O O O O O Si O Si O O Si O Si O O O O O O Si Si Si O Si O Si O O O O O Si Si Si O O O O O O O Hf O O Hf Hf O Hf O Hf O O Hf O O O Hf O O Hf O Hf O O Hf O O O O Hf O O O Hf Hf O O O Hf O Hf O Hf O O O Hf O Hf O Hf O O O Hf O O Hf O O Hf O Hf O O O Hf O O O O O O Ti O Ti U O O O O O U Ti U O O Ti O O O O O O U O O", "tags": "0111011010010010000011001111000001011000110100110100011000110100110110001221211212112121121222211112112222122112222121112112211212111221221121221111111111111111111111111111", "positions_angstrom": [[3.617, 1.126, 7.587], [10.289, 2.605, 12.772], [7.74, 8.325, 17.96], [10.146, 1.361, 13.788], [2.63, 7.328, 5.76], [6.854, 5.863, 11.929], [1.574, 1.168, 10.901], [6.095, 4.151, 5.997], [6.882, 1.76, 12.659], [1.507, 3.139, 6.383], [9.418, 0.23, 6.214], [1.868, 8.197, 10.195], [2.141, 4.634, 6.144], [0.182, 6.115, 6.206], [6.424, 2.942, 10.332], [10.441, 2.784, 6.05], [6.279, 2.517, 6.187], [1.749, 6.162, 6.536], [7.219, 9.412, 7.066], [8.988, 1.961, 8.137], [2.867, 1.639, 10.063], [10.101, 9.765, 15.974], [2.459, 2.173, 5.486], [8.832, 9.543, 7.166], [5.658, 6.535, 11.087], [4.2, 8.736, 11.066], [0.054, 6.076, 11.316], [2.255, 7.977, 12.84], [9.32, 8.074, 6.77], [2.61, 7.685, 8.856], [4.846, 8.746, 6.527], [6.202, 2.205, 7.786], [6.778, 5.261, 6.988], [8.196, 8.34, 12.492], [9.443, 6.507, 7.142], [0.315, 0.98, 9.922], [2.052, 10.338, 11.684], [1.699, 2.822, 7.978], [9.465, 6.393, 8.773], [7.808, 2.2, 5.736], [2.613, 8.827, 11.513], [8.841, 8.012, 11.012], [3.26, 8.761, 6.303], [2.595, 5.156, 11.866], [5.09, 1.649, 5.471], [9.194, 1.832, 6.512], [1.13, 2.349, 11.889], [6.529, 0.284, 13.306], [9.324, 9.931, 8.665], [8.036, 5.532, 10.854], [3.969, 6.852, 9.169], [2.619, 8.9, 7.781], [6.53, 4.688, 8.487], [9.267, 8.594, 13.686], [7.589, 2.258, 11.275], [3.077, 2.262, 8.614], [6.088, 8.315, 7.433], [6.265, 6.781, 6.943], [9.261, 6.518, 10.412], [0.238, 3.938, 13.63], [3.602, 1.123, 5.956], [8.982, 2.963, 11.821], [8.343, 5.433, 6.643], [1.749, 6.509, 8.144], [7.177, 9.602, 12.41], [7.395, 7.002, 12.955], [5.746, 3.326, 8.864], [9.333, 0.886, 9.32], [5.006, 7.637, 10.155], [5.972, 8.356, 9.066], [3.092, 10.142, 5.453], [4.138, 3.494, 8.714], [6.073, 5.356, 15.726], [0.01, 7.983, 22.523], [0.059, 9.734, 24.478], [8.614, 0.926, 19.23], [1.424, 9.732, 23.003], [1.005, 1.018, 18.878], [2.61, 5.943, 14.501], [6.673, 2.726, 23.022], [10.206, 7.808, 20.348], [5.262, 0.98, 22.533], [5.309, 1.098, 20.296], [1.376, 6.326, 20.898], [9.265, 4.476, 24.114], [3.448, 0.634, 19.687], [8.117, 9.73, 24.543], [0.078, 4.564, 20.421], [7.256, 2.315, 16.584], [7.785, 4.475, 22.735], [7.166, 9.71, 17.403], [6.673, 6.226, 23.021], [2.86, 9.73, 24.538], [8.119, 6.23, 24.543], [1.424, 2.731, 23.001], [6.091, 9.709, 20.769], [5.356, 5.747, 17.484], [1.308, 4.437, 16.248], [9.34, 6.042, 20.299], [6.676, 9.728, 23.017], [1.039, 7.857, 18.81], [4.678, 0.516, 16.088], [5.303, 2.726, 24.494], [5.258, 4.475, 22.535], [1.423, 6.232, 23.003], [2.539, 7.983, 22.719], [4.133, 3.018, 20.216], [7.788, 7.978, 22.73], [9.263, 7.978, 24.113], [7.779, 2.67, 18.559], [4.525, 2.893, 14.857], [5.259, 7.971, 22.535], [8.118, 2.725, 24.547], [9.265, 0.979, 24.112], [5.304, 6.224, 24.494], [2.115, 9.718, 19.022], [0.008, 4.481, 22.522], [2.474, 2.533, 19.2], [0.742, 9.729, 20.745], [1.651, 4.521, 19.043], [0.06, 2.732, 24.479], [5.574, 4.441, 20.441], [6.626, 2.692, 20.856], [4.006, 4.48, 24.116], [5.303, 9.728, 24.484], [5.393, 7.865, 20.317], [9.054, 4.168, 17.507], [2.542, 0.98, 22.717], [9.314, 3.114, 20.025], [4.007, 7.979, 24.116], [4.009, 4.285, 17.289], [6.451, 6.254, 20.987], [10.163, 1.175, 20.333], [2.538, 4.484, 22.719], [0.059, 6.23, 24.48], [6.324, 3.824, 14.582], [0.013, 0.986, 22.521], [4.008, 0.978, 24.114], [1.219, 2.673, 20.886], [3.513, 6.85, 17.306], [7.79, 0.978, 22.727], [2.492, 6.43, 19.066], [2.861, 2.731, 24.53], [2.861, 6.233, 24.535], [3.49, 8.295, 19.789], [4.371, 5.892, 19.613], [6.325, 4.616, 12.79], [8.168, 1.005, 10.422], [2.974, 3.475, 16.08], [6.059, 1.407, 18.542], [3.87, 1.016, 14.601], [9.92, 4.196, 15.731], [10.288, 2.094, 16.4], [6.48, 4.414, 18.651], [2.561, 2.178, 17.221], [8.7, 8.487, 19.251], [4.682, 8.233, 15.187], [1.355, 5.89, 12.975], [9.672, 7.941, 15.342], [0.851, 0.713, 15.54], [8.491, 7.564, 16.704], [2.183, 2.113, 14.756], [6.473, 0.649, 16.572], [7.034, 0.268, 14.826], [1.109, 7.814, 15.75], [4.891, 0.328, 13.279], [6.353, 7.474, 18.44], [10.095, 6.228, 14.697], [8.324, 3.807, 14.697], [2.938, 8.09, 15.512], [2.43, 10.162, 14.569], [2.344, 9.682, 17.089]]}, "structure_after_r2SCAN": {"cell_angstrom": [10.5, 10.5, 30.0], "elements": "O Si Si O O Si Si O O Si O O O O O O Si Si O O O O O Si O O O O O Si O O Si Si Si O O O O O Si O Si O O Si O Si O O O O O O Si Si Si O Si O Si O O O O O Si Si Si O O O O O O O Hf O O Hf Hf O Hf O Hf O O Hf O O O Hf O O Hf O Hf O O Hf O O O O Hf O O O Hf Hf O O O Hf O Hf O Hf O O O Hf O Hf O Hf O O O Hf O O Hf O O Hf O Hf O O O Hf O O O O O O Ti O Ti U O O O O O U Ti U O O Ti O O O O O O U O O", "tags": "0111011010010010000011001111000001011000110100110100011000110100110110001221211212112121121222211112112222122112222121112112211212111221221121221111111111111111111111111111", "positions_angstrom": [[3.617, 1.126, 7.587], [10.282, 2.689, 12.671], [7.533, 8.463, 17.636], [10.124, 1.42, 13.664], [2.63, 7.328, 5.76], [6.835, 5.878, 11.912], [1.57, 1.184, 10.865], [6.095, 4.151, 5.997], [6.907, 1.796, 12.607], [1.507, 3.139, 6.383], [9.418, 0.23, 6.214], [1.872, 8.182, 10.21], [2.141, 4.634, 6.144], [0.182, 6.115, 6.206], [6.417, 2.945, 10.318], [10.441, 2.784, 6.05], [6.279, 2.517, 6.187], [1.749, 6.162, 6.536], [7.219, 9.412, 7.066], [8.988, 1.961, 8.137], [2.888, 1.632, 10.062], [10.041, 9.936, 15.794], [2.459, 2.173, 5.486], [8.832, 9.543, 7.166], [5.619, 6.552, 11.104], [4.203, 8.765, 11.04], [-0.032, 6.203, 11.299], [2.332, 8.033, 12.864], [9.32, 8.074, 6.77], [2.61, 7.685, 8.856], [4.846, 8.746, 6.527], [6.202, 2.205, 7.786], [6.778, 5.261, 6.988], [8.072, 8.412, 12.352], [9.443, 6.507, 7.142], [0.332, 0.967, 9.882], [2.029, 10.353, 11.66], [1.699, 2.822, 7.978], [9.465, 6.393, 8.773], [7.808, 2.2, 5.736], [2.63, 8.859, 11.488], [8.706, 8.063, 10.886], [3.26, 8.761, 6.303], [2.409, 5.309, 11.762], [5.09, 1.649, 5.471], [9.194, 1.832, 6.512], [1.119, 2.412, 11.797], [6.401, 0.334, 13.13], [9.324, 9.931, 8.665], [7.997, 5.554, 10.822], [3.969, 6.852, 9.169], [2.619, 8.9, 7.781], [6.53, 4.688, 8.487], [9.182, 8.812, 13.474], [7.606, 2.297, 11.226], [3.077, 2.262, 8.614], [6.088, 8.315, 7.433], [6.265, 6.781, 6.943], [9.188, 6.563, 10.368], [0.178, 4.034, 13.539], [3.602, 1.123, 5.956], [8.973, 3.048, 11.751], [8.343, 5.433, 6.643], [1.749, 6.509, 8.144], [6.98, 9.607, 12.252], [7.386, 7.048, 12.913], [5.746, 3.326, 8.864], [9.341, 0.887, 9.305], [5.001, 7.648, 10.145], [5.972, 8.356, 9.066], [3.092, 10.142, 5.453], [4.138, 3.494, 8.714], [5.961, 5.504, 15.487], [-0.309, 8.114, 22.131], [-0.26, 9.865, 24.085], [8.49, 1.126, 18.645], [1.105, 9.863, 22.61], [0.768, 1.115, 18.452], [2.603, 5.535, 14.45], [6.354, 2.856, 22.629], [9.952, 7.916, 19.984], [4.943, 1.111, 22.14], [5.023, 1.24, 19.924], [1.056, 6.44, 20.507], [8.946, 4.607, 23.721], [3.198, 0.767, 19.278], [7.798, 9.861, 24.151], [-0.299, 4.662, 19.97], [6.928, 2.582, 16.21], [7.466, 4.606, 22.342], [6.876, 9.82, 17.128], [6.354, 6.357, 22.629], [2.541, 9.861, 24.145], [7.8, 6.36, 24.151], [1.105, 2.862, 22.608], [5.815, 9.848, 20.388], [5.133, 5.923, 17.168], [0.994, 4.771, 16.235], [9.029, 6.189, 19.918], [6.357, 9.858, 22.624], [0.776, 7.981, 18.43], [4.485, 0.706, 15.806], [4.984, 2.856, 24.101], [4.939, 4.606, 22.142], [1.104, 6.363, 22.61], [2.22, 8.113, 22.326], [3.852, 3.14, 19.807], [7.469, 8.108, 22.337], [8.944, 8.109, 23.72], [7.56, 2.87, 18.336], [4.369, 3.088, 14.587], [4.94, 8.102, 22.142], [7.799, 2.856, 24.154], [8.946, 1.11, 23.72], [4.985, 6.355, 24.101], [1.878, 9.826, 18.73], [-0.311, 4.612, 22.129], [2.2, 2.674, 18.769], [0.488, 9.86, 20.388], [1.391, 4.641, 18.734], [-0.259, 2.862, 24.086], [5.254, 4.578, 20.068], [6.329, 2.83, 20.469], [3.687, 4.61, 23.723], [4.984, 9.859, 24.092], [5.124, 8.0, 19.958], [8.973, 4.284, 17.569], [2.223, 1.111, 22.324], [8.922, 3.147, 19.98], [3.688, 8.109, 23.723], [3.778, 4.439, 16.959], [6.153, 6.386, 20.611], [9.923, 1.28, 19.931], [2.218, 4.615, 22.327], [-0.26, 6.36, 24.087], [6.252, 3.853, 14.552], [-0.306, 1.116, 22.129], [3.689, 1.109, 23.721], [0.919, 2.773, 20.462], [3.311, 7.027, 16.978], [7.471, 1.109, 22.334], [2.205, 6.535, 18.686], [2.542, 2.862, 24.137], [2.542, 6.364, 24.142], [3.212, 8.407, 19.471], [4.084, 6.038, 19.253], [6.344, 4.603, 12.732], [8.201, 1.019, 10.43], [2.811, 3.867, 15.567], [5.87, 1.55, 18.21], [3.727, 1.258, 14.296], [9.756, 4.494, 15.644], [10.054, 2.332, 16.113], [6.221, 4.587, 18.321], [2.213, 2.458, 16.786], [8.46, 8.682, 18.942], [4.669, 8.412, 15.025], [1.226, 5.959, 12.938], [9.636, 8.234, 15.122], [0.793, 1.005, 15.448], [8.385, 7.735, 16.414], [2.063, 2.369, 14.423], [6.256, 0.811, 16.322], [6.867, 0.27, 14.659], [1.092, 7.959, 15.411], [4.77, 0.482, 13.036], [6.158, 7.593, 18.104], [10.133, 6.422, 14.355], [8.284, 4.118, 14.579], [2.902, 8.364, 15.258], [2.29, 10.423, 14.389], [2.23, 9.82, 16.813]]}, "run_times": ["melt and quench of 2 cells with the learned potential PET-MAD, 64 runs (172 atoms): 2,239 to 7,518 s each on 4 vCPUs (AMD EPYC, Intel Xeon).", "r²SCAN relaxation, 127 runs (172 atoms): 419 to 7,161 s each on 16 vCPUs (AMD EPYC, Intel Xeon).", "HSE06 single point, 3 runs (172 atoms): 728 to 854 s each on 16 vCPUs (AMD EPYC)."]}